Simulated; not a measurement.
{"formula": "TmPt2", "space_group": "Fd-3m", "property": "an error bar on a formation energy", "method": {"name": "BEEF-vdW's ensemble, starting from the crystal as relaxed in r²SCAN", "program": "VASP 6.6.1", "settings": {"compare": "elements"}, "run_in": "BEEF-vdW", "as_run": ["Energies in BEEF-vdW, by VASP. Each spread is one standard deviation over its ensemble of functionals, with the structures and densities held.", "The crystal was relaxed again in BEEF-vdW, without spin, as its ground state had no moments, and its volume grew by 3.8%."], "by_quantity": ["formation energy: BEEF-vdW, with its ensemble's spread"], "in_general": "The crystal, its elements and competing phases are relaxed in BEEF-vdW, which has an ensemble of variants (Wellendorff et al., 2012). All variants are GGAs with the same dispersion, so their spread misses shared errors. Of our 124 nonmagnetic compounds, 65% had a measured enthalpy within one spread. BEEF-vdW's formation enthalpies averaged 0.18 eV per atom too shallow for insulators, 0.12 for carbides, nitrides and borides, and about right for intermetallics. VASP gives the energies, their parts, forces and stresses, and ASE makes the ensemble's members from the parts. Our own scripts step the structures to their minima, take differences between phases, and work out the members' spread and shares.", "caveats": ["Our PAW files hold the 4f electrons of Tm in the core, as those of a trivalent ion, so its 4f moments and levels are left out unless a method treats that shell by name."]}, "notes": ["Energies in BEEF-vdW, by VASP. Each spread is one standard deviation over its ensemble of functionals, with the structures and densities held.", "It wasn't set against any competing phase."], "values": {"formation_energy_in_BEEF-vdW_in_eV_per_atom": -1.069, "spread_of_the_formation_energy_over_BEEF-vdW's_ensemble_in_eV_per_atom": 0.112}, "structure": {"origin_choice": 2, "cell": {"a": 7.585}, "sites": [["Tm", "8a", 0.125, 0.125, 0.125], ["Pt", "16d", 0.5, 0.5, 0.5]], "relaxed_in": "r²SCAN", "starting_structure": "a measured one from the Crystallography Open Database"}, "notes_on_the_results": {"notes": ["The crystal was relaxed again in BEEF-vdW, without spin, as its ground state had no moments, and its volume grew by 3.8%.", "Formation energy: −1.069 eV per atom, with a spread of 0.112, from hcp Tm (space group P6_3/mmc) and fcc Pt (space group Fm-3m, ferromagnetic in BEEF-vdW, unlike the real metal)."], "on_the_method": {"uncertainty_of_the_calculation": {"formation energy": "0.11 eV per atom"}}}, "run_times": {"this_calculation": ["VASP, BEEF-vdW single point, 2 runs (6 atoms): 14 s (4×4×4 k-mesh, light settings) and 31 s (432 k-points) on 16 vCPUs (Intel Xeon).", "The learned potential PET-OMat, finite-difference Hessian to precondition DFT's relaxation (6 atoms): 7 s on 4 vCPUs (AMD EPYC).", "VASP, BEEF-vdW relaxation (6 atoms, 6×6×6 k-mesh, 4 steps): 1.9 min on 16 vCPUs (AMD EPYC).", "VASP, BEEF-vdW single point with its error ensemble, 3 runs: from 27 s (2 atoms, 2,250 k-points) to 45 s (6 atoms, 432 k-points) on 16 vCPUs, summing to 1.7 min.", "Together these used 70 vCPU-minutes."]}}